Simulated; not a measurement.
{"formula": "FeP2O7", "space_group": "P2_1/c", "property": "orbital make-up of the electronic states", "method": {"name": "r²SCAN+U (U = 2.5 eV on Fe), with Löwdin's projections of the states", "program": "our DFT code", "known_error": "In our tests on eleven compounds of Cr to Ni, VASP's U, which acts on other orbitals than our DFT code's, gave the d states 1 to 9 points more of the valence edge, in one made the lowest empty state another band's, and moved the d states' centre up by up to 0.4 eV and the anion's p down by up to 0.6 in the five where those were compared, while another choice of orbitals often changes a share by 10 to 60% of itself."}, "notes": ["Our DFT code projects the states on free atoms' orbitals, made orthogonal by Löwdin's method, and our own script averages over energy, so counts and shares are approximate.", "A shell's centre is the mean energy of the middle 80% of its filled states, over all its element's atoms, and its marks are the means around their 10% and 90% points. Its count includes its share of the bonds, so a formally empty shell has one too.", "What a shell has below the lowest energy that is counted, as in the 2s bands of N, O and F, is left out, so its count can be short.", "Energies are from the Fermi level, and states are counted down to −12 eV. A shell may have gaps between its marks, so its centre is a mean and needn't be a level. Weight in a distant band can pull a mark far out, and the centre too.", "The U lowers the filled states of the shell that it acts on and raises the empty ones, so these figures depend on its size.", "Densities of states are of both spins, and are converged to about 5%, except beside narrow peaks and in dips. Those at the Fermi level are averaged over about 0.1 eV, so beside a steep edge they take in its tail.", "The rest of the states lies in shells that aren't named, such as most elements' outer s, or in no orbital, as between the atoms. Most metals' empty p shells aren't projected on, so their neighbours' counts and shares take in part of that weight.", "The remaining notes are on the crystal's structure and ground state.", "r²SCAN+U can choose the wrong magnetic order, or give one to a crystal that really has none."], "caution": "The crystal's structure or ground state is in some doubt; see the notes after the results.", "values": {"filled_shells": {"Fe 3d": {"electrons_per_atom": 5.6, "centre_eV": -5.64, "lower_mark_eV": -7.7, "upper_mark_eV": -1.8}, "P 3p": {"electrons_per_atom": 1.0, "centre_eV": -5.26, "lower_mark_eV": -8.9, "upper_mark_eV": -2.3}, "O 2p": {"electrons_per_atom": 5.0, "centre_eV": -2.95, "lower_mark_eV": -7.0, "upper_mark_eV": -0.7}}, "states_at_the_fermi_level_per_eV_per_atom": 0.31, "mean_states_per_eV_per_atom_in_ranges_from_the_fermi_level": {"−1.5 to 0 eV": 0.76, "−0.3 to 0 eV": 0.29, "0 to 0.3 eV": 0.27, "0 to 1.5 eV": 0.066}, "shares_at_the_fermi_level_percent": {"O 2p": 97, "Fe 3d": 2, "the rest": 1}, "states_at_the_fermi_level_per_eV_per_atom_of_its_element": {"Fe 3d": 0.061, "P 3p": 0.005, "O 2p": 0.42}}, "structure": {"cell": {"a": 8.402, "b": 5.232, "c": 13.393, "beta": 109.37}, "sites": [["Fe", "4e", 0.2305, 0.2443, 0.1464], ["P", "4e", 0.1886, 0.731, 0.9766], ["P", "4e", 0.3366, 0.7381, 0.8077], ["O", "4e", 0.0181, 0.7486, 0.39], ["O", "4e", 0.2198, 0.0385, 0.5202], ["O", "4e", 0.2435, 0.547, 0.2372], ["O", "4e", 0.2591, 0.0221, 0.2732], ["O", "4e", 0.2124, 0.5699, 0.5611], ["O", "4e", 0.329, 0.711, 0.4236], ["O", "4e", 0.4782, 0.2468, 0.6802]], "relaxed_in": "r²SCAN+U (U = 2.5 eV on Fe)", "starting_structure": "a calculated one from the Materials Project"}, "ground_state": {"method": "r²SCAN+U", "program": "our DFT code", "energy_above_hull_meV_per_atom": 105, "magnetic_order": "ferromagnetic", "kind_of_order_is_decided_in_this_method": false}, "notes_on_the_results": {"notes": ["Within 1.5 eV of the Fermi level the density of states, per eV and atom and averaged over about 0.1 eV, is highest (1.13) at the lower end of that range. Within 1.5 eV of the Fermi level it is lowest (0.000) at the upper end of that range.", "The remaining notes are on the crystal's structure and ground state.", "Another structure of this formula, one from the Materials Project in space group P2_1/c too but with its atoms arranged differently, lies 7 meV per atom below the crystal.", "The magnetic order is undecided, since the lowest states are too close to rank with confidence.", "The electrons with a U may settle in several states, and this is the lowest that a search found in this cell.", "The ground state's Fermi level lies about 0.5 eV below a gap of about 2.3 eV, with 4 holes between them for every 40 atoms.", "The crystal comes out as a metal with its U, which suits insulators: a U favours moments, and an order of charges or orbitals that would open a gap can be missed."]}, "run_times": {"this_property": ["Our DFT code, r²SCAN+U single point with density of states (40 atoms, 105 k-points, 624-point k-mesh for the density of states, spin-polarised): 8.5 min on 16 vCPUs (Intel Xeon)."]}}